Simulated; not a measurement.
{"formula": "LaMgSb3", "space_group": "Pbcm", "property": "relaxed structure and formation energy", "method": {"name": "r²SCAN+rVV10", "program": "dft"}, "notes": ["A learned potential took the relaxation's first steps, and DFT finished it. No distortion of lower symmetry was looked for, except any that an order of spins or orbitals brings, so the crystal may be unstable against one.", "The values with spin–orbit coupling rest on a further run, with no atom moved. All the others leave it out.", "The hull is built from a list of measured and predicted phases of these elements, in the same method. Most of those were relaxed by a learned potential and then loosely by DFT, which in a few left the potential's cell as it was.", "The states at the Fermi level are averaged over about 0.1 eV.", "A label such as Sb1 counts that element's sites, in the structure's order.", "The formation energy is relative to double hcp La, hcp Mg and rhombohedral Sb.", "Our list of phases has no other structure of this formula, so none was compared."], "structure": {"cell": {"a": 13.48, "b": 6.131, "c": 6.727}, "sites": [["La", "4d", 0.1845, -0.0016, 0.25], ["Mg", "4c", 0.5929, 0.25, 0], ["Sb", "4c", 0.9993, 0.25, 0], ["Sb", "4d", 0.2687, 0.4872, 0.25], ["Sb", "4d", 0.4209, 0.1545, 0.25]], "relaxed_in": "r²SCAN+rVV10", "before_relaxation": {"source": "a calculated one from the Alexandria database", "space_group": "Pbcm", "cell": {"a": 13.829, "b": 6.268, "c": 6.5}, "sites": [["La", "4d", 0.1811, 0.0038, 0.25], ["Mg", "4c", 0.6019, 0.25, 0], ["Sb", "4c", 0.9986, 0.25, 0], ["Sb", "4d", 0.255, 0.499, 0.25], ["Sb", "4d", 0.4209, 0.1851, 0.25]]}}, "values": {"formation_energy_eV_per_atom": -0.734, "energy_above_hull_meV_per_atom": 63, "cohesive_energy_eV_per_atom": 3.62, "band_gap_eV": 0.0, "states_at_fermi_level_per_eV_per_atom": 0.32, "unenhanced_sommerfeld_coefficient_mJ_per_K2_per_mol_of_atoms": 0.75, "density_g_per_cm3": 6.31, "volume_Å3_per_atom": 27.8, "magnetic_order": "none", "formation_energy_with_spin_orbit_eV_per_atom": -0.736, "band_gap_with_spin_orbit_eV": 0.0, "states_at_fermi_level_with_spin_orbit_per_eV_per_atom": 0.32, "dimensions_of_bonding": 3, "is_polar": false, "nearest_neighbours_Å": {"Sb–Sb": 2.89, "Mg–Sb": 2.92, "La–Sb": 3.21}, "neighbours": {"La": "9 Sb at 3.21 to 3.55 Å and 2 Mg at 3.76 Å", "Mg": "6 Sb (2 at 2.92, 2 at 2.98 and 2 at 3.00 Å), 2 Mg at 3.36 Å and 2 La at 3.76 Å", "Sb1": "4 Sb (2 at 3.07 and 2 at 3.36 Å) and 4 La (2 at 3.36 and 2 at 3.38 Å)", "Sb2": "1 Sb at 2.89 Å, 2 Mg at 2.98 Å and 4 La (1 at 3.21, 1 at 3.33 and 2 at 3.55 Å)", "Sb3": "1 Sb at 2.89 Å, 4 Mg (2 at 2.92 and 2 at 3.00 Å) and 1 La at 3.33 Å"}, "lowest_mixture_of_other_formulas": [{"formula": "La3Mg2Sb6", "space_group": "C2/m", "share_of_atoms": 0.733, "formation_energy_eV_per_atom": -1.012, "structure_is_by_analogy": true}, {"formula": "Sb", "share_of_atoms": 0.156}, {"formula": "Mg3Sb2", "space_group": "Ia-3", "share_of_atoms": 0.111, "formation_energy_eV_per_atom": -0.492, "structure_is_from": "the Materials Project"}], "energy_above_that_mixture_meV_per_atom": 63}, "notes_on_the_results": {"notes": ["The Mg₃Sb₂ in the mixture lies 7 meV per atom below its usual form, which is in space group P-3m1 (COD 1539534).", "No moments survive from a start with parallel spins."], "on_the_method": {"known_error": "On compounds with a large volume per atom in our tests, it missed measured formation enthalpies by 0.06 eV per atom and volumes by 1.7% on average. Its competing phases and elements may have used any of our builds. Put on one zero, their energies agreed within 0.13 meV per atom in nine of ten, but about one magnetic run in fifty ended in another state."}}, "run_times": {"relaxation_and_ground_state": ["The learned potential PET-MAD, first guess at the structure, which DFT may not use (20 atoms): 11 s on 4 vCPUs (AMD EPYC).", "r²SCAN+rVV10 single point (20 atoms, 18 k-points, spin-polarised): 50 s on 4 vCPUs (Intel Xeon).", "r²SCAN+rVV10 single point, 3 runs (20 atoms): from 14 s (64 k-points, light settings) to 33 s (168 k-points) on 16 vCPUs (Intel Xeon), summing to 79 s.", "r²SCAN+rVV10 relaxation, 2 runs (20 atoms): 23 s (64 k-points, 8 steps) and 57 s (168 k-points, 6 steps) on 16 vCPUs (Intel Xeon).", "r²SCAN+rVV10 single point with band energies (20 atoms, 80 k-points, bands at 104 k-points): 40 s on 16 vCPUs (Intel Xeon).", "r²SCAN+rVV10 single point with density of states (20 atoms, 75 k-points, 600-point k-mesh for the density of states): 37 s on 16 vCPUs (Intel Xeon).", "r²SCAN+rVV10+SOC single point with density of states (20 atoms, 75 k-points, 600-point k-mesh for the density of states): 2.7 min on 16 vCPUs (Intel Xeon).", "Together these used 1.8 vCPU-hours."]}}